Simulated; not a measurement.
{"formula": "Cr5Al", "space_group": "Cmmm", "property": "magnetocrystalline anisotropy and orbital moments", "method": {"name": "r²SCAN with spin–orbit coupling, in the projected form, by second variation", "program": "dft", "known_error": "Our tests hardly cover such a crystal, and so don't give its error. r²SCAN has no unique form for spins that can tilt. On 60 random magnets with small cells, in the DFT code but with older PAW data and coarser k-meshes, the spin–orbit part in its multicollinear form, which we trust less, differed from the projected form's by a median of 21%, and had the other sign for 6. In the projected form, second variation came within 10% of self-consistent runs for 56 of the 58 of those that had both."}, "notes": ["The anisotropy is for 0 K, and includes the dipolar energy. We haven't tested the orbital moments against measurements.", "The remaining notes are on the crystal's structure and ground state.", "r²SCAN puts the magnetic metals Cr, Fe and Co too low in energy beside many of their compounds, so one that has been made can seem unstable, most of all where that element is among its competing phases.", "r²SCAN can choose the wrong magnetic order, or give one to a crystal that really has none."], "caution": "Some of these results are doubtful; see the notes after them.", "structure": {"cell": {"a": 2.994, "b": 12.637, "c": 4.218}, "sites": [["Cr", "2a", 0, 0, 0], ["Cr", "4i", 0, 0.3359, 0], ["Cr", "4j", 0, 0.1707, 0.5], ["Al", "2c", 0.5, 0, 0.5]], "relaxed_in": "r²SCAN", "starting_structure": "a calculated one from the Alexandria database"}, "values": {"anisotropy_constant_MJ_per_m3": 0.0013, "anisotropy_energy_meV_per_magnetic_atom": 0.0001, "hard_axis": "b", "direction_is_clear_of_the_known_error": false, "orbital_moments_μB": {"spins along c": {"Cr1": -0.009, "Cr2": -0.011, "Cr3": -0.009}, "spins along a": {"Cr1": -0.007, "Cr2": -0.011, "Cr3": -0.009}}}, "ground_state": {"method": "r²SCAN", "program": "dft", "energy_above_hull_meV_per_atom": 16, "magnetic_order": "antiferromagnetic"}, "notes_on_the_results": {"notes": ["In the calculated order, spins are opposed in all of the Cr3–Cr3 pairs at 2.50 Å and in all of the Cr1–Cr2 pairs at 2.56 Å. An element's sites are numbered as they come in the structure. The real crystal's pattern can be another.", "These values may be far off, even in sign, since it is an insulator whose Cr has 3 of one spin's d orbitals, and none of the other's, over 80% full, but doesn't lie in an octahedron of anions.", "Spin–orbit coupling is added to the collinear state by second variation. In r²SCAN the spin moments within atomic spheres are Cr1 ±2.56, Cr2 ±2.58, Cr3 ±2.52, Al ±0.04 μB. Without spin–orbit coupling, and on a rough k-mesh, the gap is about 0.5 eV.", "The easiest direction comes out as c. Spins along a cost 0.0001 meV per magnetic atom more, and along b, the hardest, 0.0173. The barrier between the first two is K = 0.0013 MJ/m³, to within about 0.0022 from the k-points and their smearing. K is too near its error, so which direction is easier isn't settled.", "In meV per magnetic atom, the energy along a less that along c is made of +0.0035 from spin–orbit coupling in second variation and −0.0034 from the dipolar fields between the atoms (without a sample's shape). Half the change in each element's spin–orbit energy is Cr +0.0032, Al +0.0002. That splits what two elements cause together equally between them, and would add up to the first part if second order were exact.", "Orbital moments are means over a site's atoms, projected on orthogonalised (Löwdin) atomic orbitals, in second variation, and positive where parallel to the atom's spin.", "The dipolar part is summed over the spin density of the run without spin–orbit coupling. It leaves out each atom's field on itself, taking an atom to be all the points that lie nearest to it. With touching spheres as the atoms, it would be −0.0028 meV per magnetic atom, in place of −0.0034.", "In its projected form, r²SCAN sees the spin density only along the direction that is being tested, so a tilt of the spins away from that direction has no exchange field.", "The finest k-mesh has 960 points, with a smearing of 0.05 eV. The directions are compared by their free energies at that smearing. The PAW data and the cutoff, of 528 eV, are the defaults of the DFT code.", "The remaining notes are on the crystal's structure and ground state.", "Calculated moments can open a gap as narrow as this crystal's in one that is really a metal, as r²SCAN's do in TaSe₂, though a real gap may also be wider."]}, "run_times": {"this_property": ["r²SCAN single point (12 atoms, 120 k-points, spin-polarised): 24 s on 4 vCPUs (Intel Xeon).", "NumPy and SciPy, dipolar sum over the spin density: 8 s on 4 vCPUs (Intel Xeon).", "r²SCAN single point with force-theorem magnetic anisotropy, continued from the converged state (12 atoms, 120 k-points, 960-point k-mesh for the non-self-consistent bands, spin-polarised): 5.1 min on 4 vCPUs (Intel Xeon).", "Together these used 23 vCPU-minutes."]}}